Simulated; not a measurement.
{"formula": "Rb2CoPt2S4", "space_group": "C2/m", "property": "electric field gradients and quadrupole couplings", "method": {"name": "r²SCAN+rVV10", "program": "dft", "known_error": "In our tests on 74 crystals, none a known magnet or with a U, 83 quadrupole couplings lay typically 10% from the measured ones, but small ones can be far off, and in four salts with nearly degenerate d orbitals Fe's Mössbauer splittings were mostly 1.6 to 3 times too large."}, "notes": ["The gradients are for atoms at rest. Vzz is the tensor's principal value of largest size. A coupling is the size of eQVzz/h, for the isotope's tabulated quadrupole moment Q (Stone, IAEA, INDC(NDS)-0833, 2021). A site's number counts its element's sites in the structure's order.", "Spin–orbit coupling is left out, which can move the gradients at and beside Pt. In our tests it moved some heavy elements' by next to nothing, and Bi's in Bi₂Se₃ by over half.", "The gradients are those of the magnetic state, whose order, uneven filling of the orbitals or slight distortion can give a site a gradient or an asymmetry that the structure's symmetry forbids. Where it makes a site's atoms differ, the largest is given. An NQR line leaves out the hyperfine field of that order, which would split it.", "The remaining notes are on the crystal's structure and ground state.", "r²SCAN's large moments can open a gap in a chalcogenide or pnictide of Fe, Co or Ni that is really a metal, as FeSe is, though a real gap may also be over twice as wide.", "r²SCAN+rVV10 can choose the wrong magnetic order, or give one to a crystal that really has none."], "caution": "Some of these results are doubtful; see the notes after them.", "structure": {"cell": {"a": 6.449, "b": 13.319, "c": 5.778, "beta": 120.4}, "sites": [["Rb", "4g", 0, 0.3414, 0], ["Co", "2a", 0, 0, 0], ["Pt", "2c", 0, 0, 0.5], ["Pt", "2d", 0, 0.5, 0.5], ["S", "8j", 0.1742, 0.112, 0.332]], "relaxed_in": "r²SCAN+rVV10", "starting_structure": "a calculated one, made by putting other elements into a structure from the Materials Project or the Crystallography Open Database and relaxing it with the learned potential PET-OMat"}, "values": {"sites": {"Rb": {"Vzz_1e21_V_per_m2": -3.87, "asymmetry": 0.76, "isotope": "87Rb", "quadrupole_coupling_size_MHz": 12.5, "highest_NQR_line_MHz": 6.82}, "Co": {"Vzz_1e21_V_per_m2": 10.9, "asymmetry": 0.47, "Vzz_axis": "at 48° to its shortest bond (to S)", "isotope": "59Co", "quadrupole_coupling_size_MHz": 110, "highest_NQR_line_MHz": 23.1}, "Pt1": {"Vzz_1e21_V_per_m2": null}, "Pt2": {"Vzz_1e21_V_per_m2": null}, "S": {"Vzz_1e21_V_per_m2": 5.95, "asymmetry": 0.98, "isotope": "33S", "quadrupole_coupling_size_MHz": 9.98, "highest_NQR_line_MHz": 5.73}}}, "ground_state": {"method": "r²SCAN+rVV10", "program": "dft", "energy_above_hull_meV_per_atom": 25, "magnetic_order": "antiferromagnetic"}, "notes_on_the_results": {"notes": ["In 10²¹ V/m², Vzz comes out as −11.3 (asymmetry 0.77) at Pt1 and −11.9 (asymmetry 0.68) at Pt2. That isn't given as a value, since it's what is left of large parts that cancel, on which our codes have disagreed.", "By Löwdin's projections, Co's d orbitals hold 7.79 electrons, and dxy + dx²−y² − (dxz + dyz)/2 − dz² is +0.52, with z along the axis of Vzz. These counts move charge from anions to cations, so they compare only between sites with like neighbours, and to about 0.03 electron. A positive imbalance makes Vzz more positive, but uneven p orbitals, which aren't counted, often outweigh it.", "Where the asymmetry is near 1, Vzz's sign and axis say little.", "The remaining notes are on the crystal's structure and ground state.", "The crystal's relaxation began in space group Fmmm with 9 atoms in the primitive cell, and didn't keep that symmetry."]}, "run_times": {"this_property": ["r²SCAN+rVV10 single point with electric field gradients (18 atoms, 128 k-points, spin-polarised): 29 s on 16 vCPUs (AMD EPYC).", "r²SCAN+rVV10 single point (18 atoms, 128 k-points, spin-polarised): 1.7 min on 16 vCPUs (Intel Xeon).", "Together these used 35 vCPU-minutes."]}}